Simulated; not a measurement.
{"formula": "V3O2F6", "space_group": "P-1", "property": "effective masses", "method": {"name": "r²SCAN+U without spin–orbit coupling or phonons, as the bare bands' conductivity masses, averaged over each edge's carriers at 300 K", "program": "The DFT code and BoltzTraP2 26.3.1"}, "notes": ["A carrier's mass is the harmonic mean over directions.", "The distance to the next band is the least at one k-point, among the states within 0.1 eV of the edge.", "The moments are held in their order, which a real crystal may have lost at 300 K. Another order, even of nearly the same energy, can halve or double a heavy mass.", "Values are capped at 50 mₑ. A heavier mass is only rough, and the interpolation's noise can make it far too light.", "These masses can depend strongly on the U, and with the same U two codes differed by a quarter in one of our tests. Real carriers in such a crystal may hop as small polarons, which are left out.", "The remaining notes are on the crystal's structure and ground state.", "In our tests on five chlorides and bromides, the gap in r²SCAN with a U was up to 1.5 eV too narrow. We have tested no fluoride, whose gap may be several eV too narrow.", "r²SCAN+U can choose the wrong magnetic order, or give one to a crystal that really has none."], "caution": "Some of these results are doubtful; see the notes after them.", "values": {"electron_mass_mₑ": 2.6, "electron_masses_by_direction_mₑ": {"along b": 0.86, "along a": "over 50", "normal to the ab plane": "over 50"}, "electron_density_of_states_mass_mₑ": 8.0, "effective_density_of_conduction_states_at_300_K_per_cm3": 5.7e+20, "distance_to_the_next_conduction_band_of_its_spin_eV": 0.19, "hole_mass_mₑ": 14, "hole_masses_by_direction_mₑ": {"along a": 6.9, "along b": 14, "normal to the ab plane": "over 50"}, "hole_density_of_states_mass_mₑ": 8.9, "effective_density_of_valence_states_at_300_K_per_cm3": 6.7e+20, "distance_to_the_next_valence_band_of_its_spin_eV": 0.01}, "structure": {"cell": {"a": 5.065, "b": 7.076, "c": 7.453, "alpha": 101.43, "beta": 91.79, "gamma": 90.63}, "sites": [["V", "2i", 0.2076, 0.3426, 0.18], ["V", "2i", 0.242, 0.3246, 0.687], ["V", "2i", 0.2751, 0.8338, 0.6761], ["O", "2i", 0.1077, 0.5753, 0.6996], ["O", "2i", 0.3529, 0.063, 0.673], ["F", "2i", 0.041, 0.093, 0.1891], ["F", "2i", 0.0881, 0.7857, 0.4402], ["F", "2i", 0.0909, 0.3232, 0.9272], ["F", "2i", 0.4049, 0.3143, 0.4325], ["F", "2i", 0.4231, 0.5706, 0.1912], ["F", "2i", 0.4807, 0.8115, 0.8922]], "relaxed_in": "r²SCAN+U (U = 1 eV on V)", "starting_structure": "a calculated one from the Alexandria database"}, "ground_state": {"method": "r²SCAN+U", "program": "dft", "energy_above_hull_meV_per_atom": 65, "magnetic_order": "antiferromagnetic"}, "notes_on_the_results": {"notes": ["Electrons: 0.86 mₑ along b, 280 along a and over 100000 normal to the ab plane, with a harmonic mean of 2.59. Their density-of-states mass, with all bands and valleys, is 7.99 mₑ. At the edge's own wavevector, the next band of its spin lies 0.26 eV higher. Among the states within 0.1 eV of the edge, that vertical distance falls to about 0.19 eV.", "Holes: 6.94 mₑ along a, 13.9 along b and over 7900 normal to the ab plane, with a harmonic mean of 13.9. Their density-of-states mass, with all bands and valleys, is 8.93 mₑ. At the edge's own wavevector, the next band of its spin lies 0.07 eV lower. Among the states within 0.1 eV of the edge, that vertical distance falls to about 0.01 eV.", "The gap of these bands, 0.83 eV, is well under HSE06's, 2.21, but HSE06 can overstate the gaps of such compounds, so either may be the nearer.", "The magnetic cell is twice as large as the crystal's primitive cell. That folds the bands, so the next band can be the same one, brought from another wavevector.", "The remaining notes are on the crystal's structure and ground state.", "Another structure of this formula, one from Alexandria in space group P-1 too but with its atoms arranged differently, lies 40 meV per atom below the crystal."], "on_the_method": {"known_error": "We have no test on magnets or on bands as narrow as its holes', whose masses depend strongly on the functional and the U, and whose real carriers often hop as small polarons."}}, "run_times": {"this_property": ["r²SCAN+U single point with band energies, 6 runs (44 atoms, 80 k-points, spin-polarised): from 41 s (bands at 1 k-point) to 5.3 min (bands at 320 k-points) on 16 vCPUs (AMD EPYC), summing to 17 min.", "BoltzTraP2, band interpolation and Boltzmann transport (44 atoms, 18 bands, 574 irreducible k-points): 8 s on 4 vCPUs (AMD EPYC).", "Together these used 4.7 vCPU-hours."]}}